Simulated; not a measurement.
{"material": "Zr₂Cu on β-Ga₂O₃(010)", "family": "contacts to zinc oxide and gallium oxide", "design": {"semiconductor": "beta-Ga2O3", "face": "(010)", "contact": "Zr2Cu"}, "name": "Zr₂Cu on β-Ga₂O₃(010)", "semiconductor": "beta-Ga2O3", "semiconductor_face": "(010)", "contact": "Zr2Cu", "contact_structure": "relaxed from COD 1524981", "contact_space_group": "I4/mmm", "spin": "none, so any magnetic order is left out", "terminating_element": null, "segregated_element": null, "method": "Periodic cells of alternating semiconductor and contact, each with two interfaces and its own orientation of the contact, which takes the strain. The learned potential PET-MAD chose each cell's endings and arrangement. The DFT code then relaxed all but the semiconductor's middle in r²SCAN (PAW, 480 eV). A barrier joins r²SCAN's Fermi level to the bulk's HSE06 band edges through the electrostatic potential in that middle. It and the interface energy are means of the cell's two interfaces. The interface energy is against the bulk semiconductor and the strained contact, whose strain energy is the learned potential's, at the chemical potentials given, which are in the middle of any range that is left free, and against the pure element for any added atoms. That with no reservoir has each cell at the potentials that favour it least, of those that the two crystals allow. A relaxation has settled once its forces are under 0.12 eV/Å and the next step promises under 0.03 eV, or once they are under 0.35 eV/Å and two steps have gained under 0.03 eV.", "check_against_measurements": {"summary": "This method failed its comparison with measurements on such contacts. Against published electron barriers of 28 contacts on ZnO and β-Ga₂O₃, it was 0.57 eV off (root mean square), and 0.28 eV too low on average. The difference between two contacts was 0.75 eV off, which is worse than the 0.25 eV of predicting none, as it makes barriers vary with the metal far more than measured ones do. Compounds and interface energies are unchecked. That comparison came before the search was made to favour stoichiometric faces, and a rerun of most of its cases was still worse than predicting none. The calculated gaps of ZnO and β-Ga₂O₃ are only 2.50 and 4.19 eV, against a measured 3.35 (as quoted in Allen's thesis, University of Canterbury, 2008) and 4.88 (as quoted by Mock et al., Physical Review B 96, 245205, 2017), so hole barriers are probably too low. So these values are this method's, and aren't known to be a real contact's.", "properties": {}}, "notes": ["every interface is clean and at 0 K; the search lets the outer 3 to 4 Å of each crystal mix, which for a reactive metal can take up most or all of the contact, as that may be only 11 Å thick", "the search is short and can miss the lowest arrangement, and the barriers have no image lowering or band bending", "the k-mesh is shifted to leave out the zone's centre, so states at a band's very edge aren't sampled; a negative barrier means that the Fermi level lies in the band, and its size is rough", "in choosing the cells, any more or less O than a stoichiometric face has was priced at whichever end of the semiconductor's range of chemical potentials favours it least"], "caution": "Some of these results are doubtful; see the notes after them.", "electron_barrier_eV": 0.01, "hole_barrier_eV": 4.17, "hse06_band_gap_eV": 4.19, "interface_energy_J_per_m2": -2.96, "interface_energy_with_no_reservoir_J_per_m2": -1.94, "values_are": "means over the cells", "cells_without_a_result": 0, "barrier_standard_error_eV": 0.27, "barrier_standard_error_is": "from the 0.27 eV by which such a contact's cells usually scatter", "chemical_potentials_against_the_elements_eV": {"Ga": -2.61, "O": -1.74, "Zr": -0.1, "Cu": -0.2}, "cells": [{"contact_face": "(101)", "contact_strains_percent": [-2.4, -5.5], "area_angstrom2": 69.1, "formula": "Cu16Ga63O99Zr41", "electron_barrier_eV": 0.01, "hole_barrier_eV": 4.17, "interface_energy_J_per_m2": -2.96, "rough_electron_barriers_at_the_semiconductors_upper_and_lower_faces_from_the_field_in_its_middle_eV": [-0.21, 0.23], "k_mesh": [6, 2, 1], "largest_force_eV_per_angstrom": 0.163, "relaxation_settled": false, "thickest_mixed_layer_angstrom": 4.0, "contact_atoms": 57, "contact_atoms_over_3.6_angstrom_from_the_semiconductors": 27, "structure_from_the_learned_potential": {"lattice_angstrom": [[5.808, 0.0, 0.0], [2.884, 11.902, 0.0], [-1.449, -2.032, 41.608]], "species": ["Zr", "Zr", "Zr", "Zr", "Cu", "Cu", "Cu", "Cu", "O", "Zr", "Zr", "Zr", "Zr", "Zr", "O", "Zr", "O", "O", "Zr", "Ga", "O", "Ga", "Ga", "Zr", "Zr", "O", "Ga", "O", "O", "O", "Ga", "O", "Ga", "O", "O", "O", "Ga", "Ga", "O", "Ga", "Ga", "O", "O", "O", "O", "O", "Ga", "Ga", "O", "O", "O", "Ga", "O", "Ga", "O", "O", "Ga", "Ga", "Ga", "Ga", "Ga", "Ga", "O", "O", "O", "O", "O", "O", "Ga", "Ga", "Ga", "Ga", "O", "O", "O", "O", "O", "O", "Ga", "Ga", "Ga", "Ga", "O", "O", "O", "O", "O", "O", "Ga", "Ga", "Ga", "Ga", "O", "O", "O", "O", "O", "O", "Ga", "Ga", "Ga", "Ga", "O", "O", "O", "O", "O", "O", "Ga", "Ga", "Ga", "Ga", "O", "O", "O", "O", "O", "O", "Ga", "Ga", "Ga", "Ga", "O", "O", "O", "O", "O", "O", "Ga", "Ga", "Ga", "Ga", "O", "O", "O", "O", "O", "O", "Ga", "Ga", "Ga", "Ga", "O", "O", "O", "O", "O", "O", "Ga", "Ga", "O", "O", "O", "Ga", "Ga", "O", "O", "O", "Ga", "Ga", "O", "O", "O", "O", "O", "O", "Ga", "Ga", "Ga", "O", "Zr", "O", "Zr", "O", "O", "O", "O", "Zr", "Ga", "O", "Zr", "Zr", "Zr", "Zr", "O", "Zr", "Ga", "Cu", "Cu", "Cu", "Cu", "Zr", "Zr", "Zr", "Zr", "Zr", "Zr", "Zr", "Zr", "Cu", "Cu", "Cu", "Cu", "Zr", "Zr", "Zr", "Zr", "Zr", "Zr", "Zr", "Zr", "Cu", "Cu", "Cu", "Cu", "Zr", "Zr", "Zr", "Zr"], "cartesian_positions_angstrom": [[4.169, 2.529, -18.254], [7.733, 11.575, -18.069], [2.724, 8.676, -17.961], [3.388, 5.626, -17.896], [6.045, 9.204, -17.113], [1.775, 3.605, -17.005], [6.607, 6.409, -16.914], [0.632, 1.369, -16.482], [3.119, 9.259, -15.958], [5.124, 4.178, -15.855], [4.527, 10.876, -15.655], [4.436, 7.555, -15.505], [3.934, 1.31, -15.269], [2.344, 5.28, -14.704], [6.467, 11.148, -14.659], [7.464, 9.109, -14.518], [3.237, 3.165, -14.504], [2.639, 7.307, -14.241], [1.145, 2.239, -13.797], [5.415, 5.768, -13.615], [4.859, 1.293, -13.363], [3.711, 10.457, -13.05], [4.759, 8.221, -12.589], [4.183, 3.206, -12.534], [6.161, 11.791, -12.549], [7.511, 10.031, -12.434], [1.388, 4.788, -12.178], [2.61, 1.863, -12.143], [6.2, 2.903, -11.817], [4.051, 7.234, -11.044], [5.078, 5.614, -10.925], [4.411, 11.805, -10.81], [2.284, 6.578, -10.75], [7.147, 11.828, -10.682], [3.952, 4.094, -10.633], [6.898, 8.0, -10.572], [1.313, 1.738, -10.59], [7.33, 9.88, -10.507], [2.718, 2.114, -9.25], [4.284, 1.028, -9.214], [4.325, 10.863, -9.226], [5.863, 9.81, -9.162], [5.672, 5.951, -9.17], [5.903, 1.914, -9.154], [2.76, 9.898, -9.118], [2.69, 5.917, -9.041], [5.79, 7.844, -8.976], [3.059, 4.046, -8.962], [4.37, 11.858, -7.665], [4.271, 0.057, -7.646], [1.556, 3.843, -7.663], [5.817, 4.881, -7.657], [4.496, 7.94, -7.595], [2.911, 7.036, -7.599], [7.139, 8.038, -7.582], [4.239, 3.937, -7.54], [1.292, 1.872, -7.575], [7.342, 10.043, -7.543], [4.353, 10.85, -6.091], [4.322, 1.069, -6.077], [2.982, 4.062, -6.016], [5.714, 7.829, -6.024], [2.747, 9.962, -6.088], [5.932, 1.947, -6.085], [5.931, 9.848, -6.113], [2.739, 2.06, -6.128], [2.856, 5.99, -6.092], [5.864, 5.895, -6.12], [5.802, 4.873, -4.557], [2.89, 7.029, -4.557], [7.328, 10.013, -4.557], [1.364, 1.888, -4.557], [4.192, 3.996, -4.557], [4.5, 7.906, -4.557], [1.58, 3.888, -4.557], [7.111, 8.013, -4.557], [4.309, 0.045, -4.557], [4.382, 11.857, -4.557], [4.339, 10.824, -3.038], [4.352, 1.078, -3.038], [2.982, 4.062, -3.038], [5.709, 7.839, -3.038], [2.729, 9.947, -3.038], [5.962, 1.955, -3.038], [5.926, 9.839, -3.038], [2.766, 2.062, -3.038], [2.847, 5.996, -3.038], [5.844, 5.906, -3.038], [5.802, 4.873, -1.519], [2.89, 7.029, -1.519], [7.328, 10.013, -1.519], [1.364, 1.888, -1.519], [4.192, 3.996, -1.519], [4.5, 7.906, -1.519], [1.58, 3.888, -1.519], [7.111, 8.013, -1.519], [4.309, 0.045, -1.519], [4.382, 11.857, -1.519], [4.339, 10.824, 0.0], [4.352, 1.078, 0.0], [2.982, 4.062, 0.0], [5.709, 7.839, 0.0], [2.729, 9.947, 0.0], [5.962, 1.955, 0.0], [5.926, 9.839, 0.0], [2.766, 2.062, 0.0], [2.847, 5.996, 0.0], [5.844, 5.906, 0.0], [5.802, 4.873, 1.519], [2.89, 7.029, 1.519], [7.328, 10.013, 1.519], [1.364, 1.888, 1.519], [4.192, 3.996, 1.519], [4.5, 7.906, 1.519], [1.58, 3.888, 1.519], [7.111, 8.013, 1.519], [4.309, 0.045, 1.519], [4.382, 11.857, 1.519], [4.339, 10.824, 3.038], [4.352, 1.078, 3.038], [2.982, 4.062, 3.038], [5.709, 7.839, 3.038], [2.729, 9.947, 3.038], [5.962, 1.955, 3.038], [5.926, 9.839, 3.038], [2.766, 2.062, 3.038], [2.847, 5.996, 3.038], [5.844, 5.906, 3.038], [5.802, 4.873, 4.557], [2.89, 7.029, 4.557], [7.328, 10.013, 4.557], [1.364, 1.888, 4.557], [4.192, 3.996, 4.557], [4.5, 7.906, 4.557], [1.58, 3.888, 4.557], [7.111, 8.013, 4.557], [4.309, 0.045, 4.557], [4.382, 11.857, 4.557], [4.369, 10.832, 6.086], [4.326, 1.063, 6.084], [2.976, 4.063, 6.02], [5.726, 7.837, 6.004], [2.756, 9.957, 6.081], [5.918, 1.975, 6.063], [5.949, 9.83, 6.11], [2.75, 2.075, 6.12], [2.844, 5.99, 6.105], [5.837, 5.902, 6.114], [1.292, 1.85, 7.531], [7.402, 10.067, 7.567], [7.188, 8.047, 7.61], [4.469, 7.935, 7.566], [1.496, 3.853, 7.62], [2.907, 6.975, 7.653], [5.755, 4.906, 7.664], [4.175, 3.98, 7.626], [4.408, 11.864, 7.62], [4.347, 0.077, 7.668], [5.745, 7.95, 8.889], [2.852, 3.99, 8.973], [6.039, 9.919, 9.092], [5.879, 6.02, 9.134], [2.912, 9.962, 9.141], [5.942, 1.944, 9.138], [2.865, 5.913, 9.173], [2.785, 2.078, 9.168], [4.335, 1.056, 9.237], [4.496, 11.036, 9.324], [1.382, 1.367, 10.459], [6.445, 8.026, 10.656], [7.245, 5.977, 10.71], [1.933, 4.02, 10.772], [7.561, 9.922, 10.79], [4.178, 0.183, 10.919], [5.785, 5.806, 12.149], [4.131, 3.048, 12.182], [3.05, 11.053, 12.269], [5.076, 11.531, 12.465], [2.897, 7.518, 12.492], [6.318, 9.892, 12.517], [2.136, 3.019, 12.594], [5.742, 7.873, 12.778], [5.107, 1.264, 12.794], [4.796, 4.638, 13.452], [6.137, 3.025, 13.641], [2.502, 9.94, 13.942], [3.907, 7.174, 14.685], [7.384, 7.723, 14.945], [6.87, 11.878, 14.895], [2.374, 5.156, 14.86], [3.233, 2.316, 15.085], [6.476, 3.146, 15.767], [1.389, 0.227, 15.804], [5.194, 9.319, 15.905], [5.812, 6.147, 16.255], [2.991, 7.028, 17.286], [8.156, 10.049, 17.124], [4.521, 1.099, 17.188], [3.788, 4.088, 17.006], [1.379, 4.761, 18.054], [6.408, 8.101, 18.14], [5.656, 10.913, 18.046], [2.03, 2.05, 17.925], [4.944, 5.921, 19.401], [4.185, 8.911, 19.341], [3.502, 11.946, 19.318], [5.645, 2.98, 19.349], [2.105, 6.792, 20.332], [7.232, 9.794, 20.276], [3.588, 0.84, 20.235], [2.831, 3.808, 20.208], [6.432, 4.747, 21.592], [5.581, 7.722, 21.516], [4.872, 10.61, 21.367], [1.302, 1.941, 21.509], [3.945, 5.634, 22.52], [3.264, 8.717, 22.573], [8.401, 11.667, 22.484], [4.67, 2.695, 22.526]]}, "structure_relaxed_in_r2scan": {"lattice_angstrom": [[5.808, 0.0, 0.0], [2.884, 11.902, 0.0], [-0.886, -2.505, 41.539]], "species": ["Zr", "Zr", "Zr", "Zr", "Cu", "Cu", "Cu", "Cu", "O", "Zr", "Zr", "Zr", "Zr", "Zr", "O", "Zr", "O", "O", "Zr", "Ga", "O", "Ga", "Ga", "Zr", "Zr", "O", "Ga", "O", "O", "O", "Ga", "O", "Ga", "O", "O", "O", "Ga", "Ga", "O", "Ga", "Ga", "O", "O", "O", "O", "O", "Ga", "Ga", "O", "O", "O", "Ga", "O", "Ga", "O", "O", "Ga", "Ga", "Ga", "Ga", "Ga", "Ga", "O", "O", "O", "O", "O", "O", "Ga", "Ga", "Ga", "Ga", "O", "O", "O", "O", "O", "O", "Ga", "Ga", "Ga", "Ga", "O", "O", "O", "O", "O", "O", "Ga", "Ga", "Ga", "Ga", "O", "O", "O", "O", "O", "O", "Ga", "Ga", "Ga", "Ga", "O", "O", "O", "O", "O", "O", "Ga", "Ga", "Ga", "Ga", "O", "O", "O", "O", "O", "O", "Ga", "Ga", "Ga", "Ga", "O", "O", "O", "O", "O", "O", "Ga", "Ga", "Ga", "Ga", "O", "O", "O", "O", "O", "O", "Ga", "Ga", "Ga", "Ga", "O", "O", "O", "O", "O", "O", "Ga", "Ga", "O", "O", "O", "Ga", "Ga", "O", "O", "O", "Ga", "Ga", "O", "O", "O", "O", "O", "O", "Ga", "Ga", "Ga", "O", "Zr", "O", "Zr", "O", "O", "O", "O", "Zr", "Ga", "O", "Zr", "Zr", "Zr", "Zr", "O", "Zr", "Ga", "Cu", "Cu", "Cu", "Cu", "Zr", "Zr", "Zr", "Zr", "Zr", "Zr", "Zr", "Zr", "Cu", "Cu", "Cu", "Cu", "Zr", "Zr", "Zr", "Zr", "Zr", "Zr", "Zr", "Zr", "Cu", "Cu", "Cu", "Cu", "Zr", "Zr", "Zr", "Zr"], "cartesian_positions_angstrom": [[3.873, 2.869, -18.295], [7.644, 11.993, -18.087], [2.406, 9.125, -17.619], [3.118, 6.079, -17.703], [5.6, 9.31, -16.772], [1.565, 3.985, -17.064], [6.229, 6.694, -16.845], [0.508, 1.626, -16.487], [2.724, 9.497, -15.557], [4.839, 4.284, -15.876], [4.154, 11.076, -15.276], [4.045, 7.774, -15.186], [3.61, 1.376, -15.337], [2.105, 5.374, -14.737], [6.202, 11.234, -14.582], [6.949, 9.143, -14.206], [3.162, 3.327, -14.536], [2.27, 7.41, -14.061], [1.006, 2.316, -13.747], [5.253, 5.814, -13.598], [4.732, 1.461, -13.448], [3.282, 10.663, -12.581], [4.554, 8.465, -12.408], [4.107, 3.315, -12.542], [6.093, 11.891, -12.551], [6.18, 9.702, -12.259], [1.369, 4.93, -12.194], [2.534, 1.98, -12.103], [6.083, 2.916, -11.784], [4.248, 7.372, -10.759], [5.121, 5.62, -10.891], [4.39, 11.817, -10.864], [2.395, 6.568, -10.668], [7.143, 11.869, -10.716], [3.935, 4.121, -10.59], [7.066, 7.971, -10.409], [1.276, 1.784, -10.601], [7.482, 9.827, -10.676], [2.701, 2.099, -9.208], [4.281, 1.006, -9.228], [4.342, 10.854, -9.252], [5.873, 9.822, -9.152], [5.733, 5.927, -9.13], [5.9, 1.906, -9.131], [2.749, 9.972, -9.076], [2.738, 5.88, -8.959], [5.697, 7.867, -9.073], [3.082, 4.025, -8.933], [4.378, 11.868, -7.669], [4.265, 0.064, -7.639], [1.57, 3.847, -7.601], [5.826, 4.889, -7.636], [4.48, 7.924, -7.583], [2.872, 7.057, -7.576], [7.102, 8.036, -7.534], [4.259, 3.917, -7.498], [1.302, 1.869, -7.589], [7.316, 10.032, -7.603], [4.335, 10.852, -6.118], [4.328, 1.061, -6.094], [2.979, 4.054, -6.035], [5.71, 7.848, -6.072], [2.72, 9.988, -6.081], [5.947, 1.924, -6.068], [5.915, 9.864, -6.076], [2.746, 2.05, -6.076], [2.854, 5.983, -6.066], [5.854, 5.9, -6.089], [5.802, 4.873, -4.557], [2.89, 7.029, -4.557], [7.328, 10.013, -4.557], [1.364, 1.888, -4.557], [4.192, 3.996, -4.557], [4.5, 7.906, -4.557], [1.58, 3.888, -4.557], [7.111, 8.013, -4.557], [4.309, 0.045, -4.557], [4.382, 11.857, -4.557], [4.339, 10.824, -3.038], [4.352, 1.078, -3.038], [2.982, 4.062, -3.038], [5.709, 7.839, -3.038], [2.729, 9.947, -3.038], [5.962, 1.955, -3.038], [5.926, 9.839, -3.038], [2.766, 2.062, -3.038], [2.847, 5.996, -3.038], [5.844, 5.906, -3.038], [5.802, 4.873, -1.519], [2.89, 7.029, -1.519], [7.328, 10.013, -1.519], [1.364, 1.888, -1.519], [4.192, 3.996, -1.519], [4.5, 7.906, -1.519], [1.58, 3.888, -1.519], [7.111, 8.013, -1.519], [4.309, 0.045, -1.519], [4.382, 11.857, -1.519], [4.339, 10.824, 0.0], [4.352, 1.078, 0.0], [2.982, 4.062, 0.0], [5.709, 7.839, 0.0], [2.729, 9.947, 0.0], [5.962, 1.955, 0.0], [5.926, 9.839, 0.0], [2.766, 2.062, 0.0], [2.847, 5.996, 0.0], [5.844, 5.906, 0.0], [5.802, 4.873, 1.519], [2.89, 7.029, 1.519], [7.328, 10.013, 1.519], [1.364, 1.888, 1.519], [4.192, 3.996, 1.519], [4.5, 7.906, 1.519], [1.58, 3.888, 1.519], [7.111, 8.013, 1.519], [4.309, 0.045, 1.519], [4.382, 11.857, 1.519], [4.339, 10.824, 3.038], [4.352, 1.078, 3.038], [2.982, 4.062, 3.038], [5.709, 7.839, 3.038], [2.729, 9.947, 3.038], [5.962, 1.955, 3.038], [5.926, 9.839, 3.038], [2.766, 2.062, 3.038], [2.847, 5.996, 3.038], [5.844, 5.906, 3.038], [5.802, 4.873, 4.557], [2.89, 7.029, 4.557], [7.328, 10.013, 4.557], [1.364, 1.888, 4.557], [4.192, 3.996, 4.557], [4.5, 7.906, 4.557], [1.58, 3.888, 4.557], [7.111, 8.013, 4.557], [4.309, 0.045, 4.557], [4.382, 11.857, 4.557], [4.366, 10.812, 6.08], [4.333, 1.073, 6.082], [2.982, 4.074, 6.059], [5.726, 7.83, 6.038], [2.749, 9.951, 6.055], [5.93, 1.975, 6.04], [5.948, 9.827, 6.069], [2.758, 2.082, 6.074], [2.852, 5.999, 6.097], [5.83, 5.894, 6.103], [1.313, 1.867, 7.529], [7.41, 10.045, 7.584], [7.178, 8.031, 7.57], [4.492, 7.916, 7.571], [1.512, 3.879, 7.585], [2.915, 6.975, 7.675], [5.758, 4.926, 7.695], [4.168, 4.004, 7.642], [4.414, 11.874, 7.559], [4.356, 0.059, 7.618], [5.771, 7.94, 8.933], [2.827, 3.999, 9.018], [6.032, 9.913, 9.063], [5.884, 6.022, 9.159], [2.902, 9.936, 9.083], [5.961, 1.946, 9.085], [2.85, 5.923, 9.172], [2.785, 2.059, 9.082], [4.352, 1.07, 9.17], [4.487, 11.014, 9.252], [1.393, 1.294, 10.426], [6.553, 8.026, 10.641], [7.26, 5.951, 10.797], [1.936, 3.992, 10.749], [7.617, 9.975, 10.833], [4.311, 0.202, 10.791], [5.784, 5.858, 12.199], [4.101, 3.135, 12.16], [3.041, 11.081, 12.274], [5.058, 11.57, 12.665], [2.9, 7.564, 12.549], [6.254, 9.926, 12.42], [2.154, 2.85, 12.631], [5.748, 7.9, 12.815], [5.055, 1.286, 12.72], [4.693, 4.706, 13.447], [6.098, 3.138, 13.533], [2.532, 10.01, 13.982], [3.872, 7.28, 14.796], [7.383, 7.77, 14.999], [6.959, 11.989, 14.925], [2.456, 5.155, 15.181], [3.241, 2.412, 15.172], [6.448, 3.058, 15.605], [1.409, 0.217, 15.801], [5.336, 9.422, 15.845], [5.812, 6.194, 16.293], [2.969, 6.855, 17.492], [8.326, 9.977, 17.16], [4.516, 1.003, 17.32], [3.973, 4.025, 17.135], [1.383, 4.562, 17.812], [6.564, 8.149, 18.2], [5.788, 10.694, 18.103], [2.064, 2.077, 17.791], [5.186, 5.85, 19.438], [4.333, 8.763, 19.359], [3.737, 11.922, 19.257], [5.844, 2.918, 19.47], [2.272, 6.841, 20.592], [7.521, 9.844, 20.278], [3.711, 0.807, 20.259], [2.975, 3.845, 20.136], [6.755, 4.721, 21.774], [5.741, 7.776, 21.502], [5.065, 10.437, 21.246], [1.611, 2.093, 21.687], [4.286, 5.628, 22.492], [3.656, 8.719, 22.91], [8.746, 11.718, 22.361], [4.82, 2.657, 22.482]]}}], "notes_on_the_results": {"notes": ["in cell 1 one or more of the contact's atoms have at least four O neighbours, as in their oxide, which the mixed layer's thickness can miss; the barrier is that of this reacted interface", "the relaxation of cell 1 stopped before it had settled, so those values aren't a fully relaxed interface's", "at electron barriers under 0.31 eV the Fermi level is inside r²SCAN's own conduction band, whose electrons may hold the barrier up", "in its cell the two crystals have mixed, so the interface isn't abrupt: the barrier there is that of the mixed layer found, and not of the contact's own crystal and face, and the interface energy includes the heat of that reaction, as far as this thin cell and short search let it go", "the search could add or remove atoms at the chemical potentials given, as if from a reservoir, and the interface energy includes what that gained; had the two crystals been their only source, with pure elements left over, the same cells would give −1.94 J/m², or less if those elements reacted in turn", "the valence edge is the highest level on the k-mesh, without spin–orbit coupling, so the gap and the hole barrier may be a little over this method's converged values"]}, "run_times": ["structure search with the learned potential PET-MAD, 2 runs (201 to 219 atoms): 706 to 728 s each on 16 vCPUs (AMD EPYC).", "r²SCAN relaxation (219 atoms): 1,293 s on 16 vCPUs (Intel Xeon).", "r²SCAN single point (219 atoms): 4,226 s on 16 vCPUs (Intel Xeon)."]}